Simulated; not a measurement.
{"formula": "CoFeO(PO4)", "space_group": "Pnma", "property": "orbital make-up of the electronic states", "method": {"name": "r²SCAN+U (U = 2.3 eV on Co and 2.5 eV on Fe), with Löwdin's projections of the states", "program": "our DFT code", "known_error": "In our tests on eleven compounds of Cr to Ni, VASP's U, which acts on other orbitals than our DFT code's, gave the d states 1 to 9 points more of the valence edge, in one made the lowest empty state another band's, and moved the d states' centre up by up to 0.4 eV and the anion's p down by up to 0.6 in the five where those were compared, while another choice of orbitals often changes a share by 10 to 60% of itself."}, "notes": ["Our DFT code projects the states on free atoms' orbitals, made orthogonal by Löwdin's method, and our own script averages over energy, so counts and shares are approximate.", "A shell's centre is the mean energy of the middle 80% of its filled states, over all its element's atoms, and its marks are the means around their 10% and 90% points. Its count includes its share of the bonds, so a formally empty shell has one too.", "What a shell has below the lowest energy that is counted, as in the 2s bands of N, O and F, is left out, so its count can be short.", "Energies are from the valence-band top, and states are counted down to −12 eV. A shell may have gaps between its marks, so its centre is a mean and needn't be a level. Weight in a distant band can pull a mark far out, and the centre too.", "The U lowers the filled states of the shell that it acts on and raises the empty ones, so these figures depend on its size.", "The shares of the highest filled and the lowest empty state are means over any states that are degenerate with them. Those within 0.3 eV can differ, since a flatter band nearby can outweigh that state.", "The rest of the states lies in shells that aren't named, such as most elements' outer s, or in no orbital, as between the atoms. Most metals' empty p shells aren't projected on, so their neighbours' counts and shares take in part of that weight.", "The remaining notes are on the crystal's structure and ground state.", "In our tests on oxides, the gap in r²SCAN with a U missed measured ones by 0.5 eV on average, and was about as often too wide as too narrow.", "r²SCAN+U can choose the wrong magnetic order, or give one to a crystal that really has none."], "caution": "The crystal's structure or ground state is in some doubt; see the notes after the results.", "values": {"filled_shells": {"Co 3d": {"electrons_per_atom": 7.2, "centre_eV": -2.4, "lower_mark_eV": -5.1, "upper_mark_eV": -0.3}, "Fe 3d": {"electrons_per_atom": 5.6, "centre_eV": -5.9, "lower_mark_eV": -7.8, "upper_mark_eV": -2.0}, "P 3p": {"electrons_per_atom": 1.0, "centre_eV": -6.11, "lower_mark_eV": -7.7, "upper_mark_eV": -3.2}, "O 2p": {"electrons_per_atom": 5.1, "centre_eV": -3.63, "lower_mark_eV": -7.4, "upper_mark_eV": -1.1}}, "shares_within_0.3_eV_of_the_valence_band_top_percent": {"Co 3d": 51, "O 2p": 41, "Fe 3d": 5, "the rest": 2}, "shares_within_0.3_eV_of_the_conduction_band_bottom_percent": {"Fe 3d": 89, "O 2p": 8, "Co 3d": 1, "P 3p": 1, "the rest": 2}, "shares_of_the_highest_filled_state_percent": {"O 2p": 51, "Co 3d": 40, "Fe 3d": 6, "the rest": 3}, "shares_of_the_lowest_empty_state_percent": {"Fe 3d": 93, "O 2p": 3, "P 3p": 1, "the rest": 2}}, "structure": {"cell": {"a": 7.251, "b": 6.474, "c": 7.474}, "sites": [["Co", "4a", 0, 0, 0], ["Fe", "4c", 0.1486, 0.25, 0.2879], ["P", "4c", 0.3751, 0.25, 0.8625], ["O", "4c", 0.0489, 0.25, 0.5248], ["O", "4c", 0.201, 0.25, 0.9821], ["O", "4c", 0.4002, 0.25, 0.3527], ["O", "8d", 0.1299, 0.5587, 0.2398]], "relaxed_in": "r²SCAN+U (U = 2.3 eV on Co and 2.5 eV on Fe)", "starting_structure": "a measured one from the Crystallography Open Database"}, "ground_state": {"method": "r²SCAN+U", "program": "our DFT code", "energy_above_hull_meV_per_atom": 0, "magnetic_order": "antiferromagnetic"}, "notes_on_the_results": {"notes": ["The remaining notes are on the crystal's structure and ground state.", "The electrons with a U may settle in several states, and this is the lowest that a search found in this cell."]}, "run_times": {"this_property": ["Our DFT code, r²SCAN+U single point with density of states (32 atoms, 4×4×4 k-mesh, 576-point k-mesh for the density of states, spin-polarised): 2.6 min on 16 vCPUs (AMD EPYC)."]}}